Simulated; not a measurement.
{"formula": "C32H28Cu2N4O12", "space_group": "P-1", "property": "effective masses", "method": {"name": "r²SCAN+rVV10 without spin–orbit coupling or phonons, as the bare bands' conductivity masses, averaged over each edge's carriers at 300 K", "program": "The DFT code and BoltzTraP2 26.3.1"}, "notes": ["A carrier's mass is the harmonic mean over directions.", "The distance to the next band is the least at one k-point, among the states within 0.1 eV of the edge.", "A density-of-states mass is that of one band with both spins which would hold as many carriers.", "The moments are held in their order, which a real crystal may have lost at 300 K. Another order, even of nearly the same energy, can halve or double a heavy mass.", "Values are capped at 50 mₑ. A heavier mass is only rough, and the interpolation's noise can make it far too light.", "Coordinates of k are in the reciprocal axes of the conventional cell.", "The remaining notes are on the crystal's structure and ground state.", "r²SCAN binds monovalent Cu in oxides too weakly against divalent Cu and the metal, by about 0.1 eV for each Cu atom in our test against measurement. So it makes Cu₂O unstable against CuO and Cu, though the real one is stable.", "Without a U, the gap in r²SCAN+rVV10 of a compound with moments on an open d shell can be several times too narrow.", "r²SCAN+rVV10 can choose the wrong magnetic order, or give one to a crystal that really has none."], "caution": "Some of these results are doubtful; see the notes after them.", "structure": {"cell": {"a": 7.268, "b": 10.643, "c": 10.581, "alpha": 96.75, "beta": 103.03, "gamma": 109.28}, "sites": [["N", "2i", 0.0029, 0.1167, 0.451], ["N", "2i", 0.4658, 0.5395, 0.711], ["H", "2i", 0.0473, 0.0537, 0.6915], ["H", "2i", 0.0366, 0.3646, 0.2613], ["H", "2i", 0.0443, 0.956, 0.1054], ["H", "2i", 0.0665, 0.5019, 0.8752], ["H", "2i", 0.1963, 0.0762, 0.3465], ["H", "2i", 0.194, 0.867, 0.4385], ["H", "2i", 0.2392, 0.9954, 0.8202], ["H", "2i", 0.2506, 0.584, 0.5793], ["H", "2i", 0.2882, 0.0175, 0.5666], ["H", "2i", 0.3004, 0.6065, 0.9272], ["H", "2i", 0.3002, 0.492, 0.162], ["H", "2i", 0.3063, 0.1809, 0.1139], ["H", "2i", 0.3324, 0.7944, 0.8372], ["H", "2i", 0.5028, 0.2817, 0.5299], ["Cu", "2i", 0.2619, 0.4047, 0.7733], ["C", "2i", 0.0772, 0.0218, 0.3881], ["C", "2i", 0.0914, 0.2527, 0.4734], ["C", "2i", 0.0962, 0.7249, 0.1423], ["C", "2i", 0.1559, 0.9465, 0.4881], ["C", "2i", 0.1918, 0.3709, 0.2982], ["C", "2i", 0.2026, 0.9686, 0.1221], ["C", "2i", 0.2493, 0.3129, 0.4043], ["C", "2i", 0.2546, 0.855, 0.1373], ["C", "2i", 0.3382, 0.4431, 0.2428], ["C", "2i", 0.3487, 0.0941, 0.1292], ["C", "2i", 0.3961, 0.0055, 0.8341], ["C", "2i", 0.4105, 0.6, 0.6126], ["C", "2i", 0.4484, 0.8924, 0.8449], ["C", "2i", 0.4514, 0.325, 0.4474], ["C", "2i", 0.4569, 0.8666, 0.1543], ["C", "2i", 0.4722, 0.2514, 0.8443], ["O", "2i", 0.0419, 0.3317, 0.5419], ["O", "2i", 0.0551, 0.2637, 0.8223], ["O", "2i", 0.1237, 0.6162, 0.1152], ["O", "2i", 0.1875, 0.5534, 0.8458], ["O", "2i", 0.376, 0.2626, 0.7319], ["O", "2i", 0.4933, 0.326, 0.9507]], "relaxed_in": "r²SCAN+rVV10", "starting_structure": "a measured one from the Crystallography Open Database"}, "values": {"electron_mass_mₑ": "over 50", "electron_masses_by_direction_mₑ": {"at 14° from [10−1]": 22, "at 17° from [101]": "over 50", "at 15° from the normal to the ac plane": "over 50"}, "electron_mass_within_layers_mₑ": 50, "electron_density_of_states_mass_mₑ": 10, "effective_density_of_conduction_states_at_300_K_per_cm3": 8.5e+20, "conduction_bottom_at": "zone-boundary point k = (0.5, 0, 0)", "distance_to_the_next_conduction_band_of_its_spin_eV": 0.0, "distance_to_the_conduction_bottom_of_the_other_spin_eV": 1.14, "hole_mass_mₑ": 22, "hole_masses_by_direction_mₑ": {"at 19° from a": 10, "at 19° from [1−11]": 36, "at 20° from [111]": "over 50"}, "hole_mass_within_layers_mₑ": 19, "hole_density_of_states_mass_mₑ": 8.3, "effective_density_of_valence_states_at_300_K_per_cm3": 6e+20, "valence_top_at": "zone-boundary point k = (0, 0.5, −0.5)", "distance_to_the_next_valence_band_of_its_spin_eV": 0.0, "distance_to_the_valence_top_of_the_other_spin_eV": 0.09}, "ground_state": {"method": "r²SCAN+rVV10", "program": "dft", "energy_above_hull_meV_per_atom": 212, "magnetic_order": "ferromagnetic", "kind_of_order_is_decided_in_this_method": false}, "notes_on_the_results": {"notes": ["Electrons, whose edge lies at the zone-boundary point k = (0.5, 0, 0): 21.7 mₑ at 14° from [10−1], 110 at 17° from [101] and 260 at 15° from the normal to the ac plane, with a harmonic mean of 51. Within the layers the mass runs from 28.3 mₑ at 5° from a to 200 at 13° from the normal to the ac plane, with a harmonic mean of 49.5, or 36.1 with the heavier counted as 50. Their density-of-states mass, that of one band with both spins which would hold as many carriers as all their valleys do, is 10.4 mₑ. At the edge's own wavevector, the next band of its spin lies 0.04 eV higher. Among the states within 0.1 eV of the edge, that vertical distance falls to zero. The other spin's edge lies about 1.14 eV higher.", "Holes, whose edge lies at the zone-boundary point k = (0, 0.5, −0.5): 10.3 mₑ at 19° from a, 36.5 at 19° from [1−11] and 75 at 20° from [111], with a harmonic mean of 21.8. Within the layers the mass runs from 11.1 mₑ along a to 58 at 12° from the normal to the ac plane, with a harmonic mean of 18.7, or 18.2 with the heavier counted as 50. Their density-of-states mass, that of one band with both spins which would hold as many carriers as all their valleys do, is 8.29 mₑ. At the edge's own wavevector, the next band of its spin lies 0.04 eV lower. Among the states within 0.1 eV of the edge, that vertical distance falls to zero. The other spin's edge lies about 0.09 eV lower.", "HSE06 puts the valence top at Γ, so the holes' masses may differ from these.", "The gap of these bands, 1.87 eV, is well under HSE06's, 3.99, but HSE06 can overstate the gaps of such compounds, so either may be the nearer.", "The remaining notes are on the crystal's structure and ground state.", "The magnetic order is undecided, since the lowest states are too close to rank with confidence."], "on_the_method": {"known_error": "We have no test on magnets or on bands as narrow as its electrons' and holes', whose masses depend strongly on the functional, and whose real carriers often hop as small polarons."}}, "run_times": {"this_property": ["r²SCAN+rVV10 single point with band energies, 4 runs (78 atoms, 60 k-points, spin-polarised): from 82 s (bands at 46 k-points) to 3.7 min (bands at 320 k-points) on 16 vCPUs (AMD EPYC), summing to 11 min.", "BoltzTraP2, band interpolation and Boltzmann transport (78 atoms, 7 bands, 184 irreducible k-points): 3 s on 4 vCPUs (AMD EPYC).", "Together these used 3.0 vCPU-hours."]}}